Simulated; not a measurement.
{"formula": "URhSi", "space_group": "Pnma", "property": "magnetic ordering temperature, exchange couplings and magnons", "method": {"name": "r²SCAN linear response, with a classical Monte Carlo", "program": "The DFT code and UppASD 6.0.2"}, "notes": ["These values belong to the calculated collinear order, which may well not be the real one, and another order would have others.", "The spins are turned slightly, with all the electrons free to relax, and the energy is mapped on E = −Σ J e·e over pairs of unit vectors, so a positive J favours parallel spins.", "The response is on a k-mesh of 432 points, with 132 empty bands and a smearing of 0.1 eV.", "The Curie–Weiss temperature is much rougher than an ordering temperature, and can have the wrong sign where couplings compete.", "The remaining notes are on the crystal's structure and ground state.", "A partly filled 5f shell has several states in r²SCAN, and a calculation can end in one that is up to 0.1 eV per atom above the lowest, with another gap and another ranking of the magnetic orders. In our tests, r²SCAN's volumes for metals with moments on uranium ran from 4% too small to 7% too large.", "DFT can miss strong correlation in the 5f bands of uranium, so the real states at the Fermi level may be quite different.", "r²SCAN can give a metal moments that are too large, or that the real one lacks, and can choose the wrong order."], "caution": "Some of these results are doubtful; see the notes after them.", "structure": {"cell": {"a": 7.245, "b": 4.231, "c": 7.071}, "sites": [["U", "4c", -0.0092, 0.25, 0.1715], ["Rh", "4c", 0.1352, 0.25, 0.5731], ["Si", "4c", 0.296, 0.25, 0.8911]], "relaxed_in": "r²SCAN", "starting_structure": "a calculated one from the Materials Project"}, "values": {"neel_temperature_K": null}, "ground_state": {"method": "r²SCAN", "program": "dft", "energy_above_hull_meV_per_atom": 15, "magnetic_order": "antiferromagnetic"}, "notes_on_the_results": {"notes": ["Because of the f moments of U, none of the figures below is given as a value.", "In this calculation it is a metal. Its spins are U 2.58 μB, with what they induce around them. Spin–orbit coupling is left out, and the functional describes the f moments of U badly, so what follows may be far from the truth.", "The chief couplings in meV, each with the first atom's number of such neighbours and how their spins lie: U–U +36.6 (2 at 3.22 Å, parallel), +0.6 (2 at 3.79 Å, opposed), −1.0 (2 at 4.23 Å, parallel), −5.4 (2 at 5.11 Å, parallel), +1.1 (4 at 5.40 Å, opposed), −3.5 (4 at 5.57 Å, opposed), −4.4 (4 at 5.68 Å, opposed).", "All of one atom's couplings add up to: U +83.7 meV. In such a sum each counts as positive where it favours this order. The model fades them out between 7 and 14 Å, and each sum is of the faded ones, though the chief couplings are given whole. In the model, parallel spins lie 22 meV per spin above this order, with the structure held.", "Cooled in UppASD, the model ends in a spiral or canted state, 1.9 meV per spin below this order. That gain is 4.3% of the cooled state's energy. In that state the U–U pairs at 5.11 Å that are parallel in this order have a mean cosine of −0.48, and the U–U pairs at 5.68 Å that are opposed in this order have a mean cosine of −0.52.", "In a classical Monte Carlo (UppASD) the cooled state orders at 148 K, against 338 K in mean field. That state isn't the collinear order that was calculated. Couplings from small turns may not hold so far from the calculated order, so they suggest only that turning some spins would lower it. The Curie–Weiss temperature is +151 K.", "The remaining notes are on the crystal's structure and ground state.", "The ground state's moments on uranium are the spins alone, without the orbital moments that spin–orbit coupling brings. The real moments on uranium, and their order, may be quite different, and in many such metals they vanish."]}, "run_times": {"this_property": ["r²SCAN single point (12 atoms, 72 k-points, spin-polarised, light settings): 72 s on 4 vCPUs (AMD EPYC).", "r²SCAN single point with exchange couplings (12 atoms, 432 k-points, spin-polarised): 49 min on 16 vCPUs (AMD EPYC).", "UppASD, classical Heisenberg Monte Carlo temperature scan with the model's ground state (4 spins and 420 couplings per cell, supercells of some thousands of spins): 42 s on 16 vCPUs (AMD EPYC).", "Together these used 13 vCPU-hours."]}}